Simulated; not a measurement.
{"what": "The least recoil energy that knocks Ti off a surface, as in sputtering and in the ion step of plasma atomic layer etching", "surface": "bare TiN(100), then modified (N replaced by 3 Cl: 2 in the cell, or 2.8 per nm²)", "kick": "It's given to the Ti atom, along the outward normal.", "series": "Other records change the material, its ending, the modifier, its coverage, the kicked atoms or the angle.", "method": "Born–Oppenheimer molecular dynamics in plane-wave PAW DFT, with r²SCAN in VASP, a cutoff of 400 eV and no dipole correction. It has a shifted 2×2 mesh, Gaussian smearing of 0.2 eV, whose free energy it follows, and the PAW files Cl, N and Ti_pv.", "search": "The kicked atoms are given one common velocity, and the rest start still, at 0 K. Velocity Verlet moves them on VASP's forces, with no thermostat and a time step that keeps each move under about 0.1 Å. As bonds stretch, the electrons are solved again from spin-polarised starts, and a lower state is taken. A trial near the threshold then goes back to about where that state became the lower. The energy that it still gains is added to the outward motion of the kicked atoms and their ligands. A trial ends once the leading atom has turned back, or has come clear, with whatever it carries, by 2.5 Å more than the covalent radii's sum and at least 4 Å, or by 0.8 Å less once it's over the whole slab and pulled by under 0.2 eV/Å. One that does neither in 1.6 ps or 700 steps, or that nears the slab's next image, counts as not leaving. One that is clear counts as leaving if it has energy to spare. That is its kinetic energy along the normal, less the binding that remains and the numerical drift of the total energy, of which a hot molecule, or one with atoms that weren't kicked, is charged only its rise's share. The binding comes from the slab and the fragment calculated apart, each neutral and as it stands. Kicks are tried until one that takes it off and one that doesn't lie within 6%. That assumes that a stronger kick never does less, which can fail where the atom runs into others or can take them with it. Where that seemed likely, a weaker kick was tried too.", "limits": "This is one site and one direction, and counts only the first flight. What leaves is taken to be neutral, and the electrons stay in their lowest state that was found. Their total spin is free to change, which a real flight may be too quick for, and would then cost more. There are no vibrations, which would spread the threshold, and no spin–orbit coupling, which would lower it for a heavy open-shell atom. It isn't the ion energy at which sputtering begins, since an ion passes on only part of its energy, and that has to be turned outwards.", "check_against_measurements": "Three thresholds in r²SCAN were checked against electron-beam damage. A threshold's largest part is the energy to free an atom, which was checked by 24 elements' cohesive energies, without zero-point or spin–orbit terms. In r²SCAN those are a mean of 0.36 eV (6%) off, and the differences between elements 0.51 eV (25%), of which 94% have the right sign. The three thresholds meet the marks that were set beforehand, and those differences miss theirs, of 20%. Neither check has a surface of this sort, so it's unchecked.", "slab": "Ti₃₂Cl₆N₃₀, over 71 Å². The slab was cut from the bulk crystal, with 4 atomic layers. The lowest 2 are held at the bulk's places. The modified layer is the lowest, in r²SCAN+rVV10 in our DFT code, of those that learned potentials proposed after 7,235 trial structures. A plasma leaves a layer that is less ordered, and often thicker. Its lattice is r²SCAN+rVV10's, from our DFT code. Its free atoms were relaxed in r²SCAN in VASP, to a largest force of 0.03 eV/Å.", "threshold_in_r²SCAN": {"eV": 9.52, "between_eV": [9.194, 9.7], "found": "where the spare energy vanishes, by interpolation", "the_Ti_leaves_just_above_it_as": "Ti", "ratio_to_the_frozen_removal_energy": 0.97}, "the_kicked_atoms": {"about": "In r²SCAN, before the kick. Bonds are judged by distance, up to 1.25 times the covalent radii's sum, but none is counted between a compound's cations, and only one for an H on a non-metal. Bader's charges scatter by about 0.1 e between like atoms.", "kicked_mass_Da": 47.9, "depth_of_the_Ti_under_the_highest_atom_Å": 0.48, "bonds_to_the_rest_Å": {"Ti–N": [1.98], "Ti–Cl": [2.37, 2.38, 2.38, 2.38]}, "Bader_charges_e": {"the_kicked_Ti": 1.74, "mean_of_the_atoms_that_hold_it": {"Cl": -0.65, "N": -1.85}}}, "frozen_removal_energy": {"about": "The energy to take the kicked atoms far away with every atom frozen, theirs and the slab's, as single points on the r²SCAN structure. The slab and the free atoms are each neutral, and each the lowest that a few starting spins led to. The other methods start from r²SCAN's electronic states, and only rVV10 has long-range dispersion. Nothing relaxes, so it's more than a desorption energy.", "eV": {"r²SCAN": 9.83, "r²SCAN+rVV10": 10.07, "PBEsol": 11.09, "RPBE": 9.35}, "the_methods": "agree that it costs energy", "spread_eV": 1.74, "spread_%_of_r²SCAN's": 17.7, "moments_in_r²SCAN_μB": {"free Ti": 4, "the slab that is left": 0.01}, "note": "That is r²SCAN's lowest state of the free atom, but the real one's has 2 unpaired electrons, by ASE's table."}, "trials_in_r²SCAN": [{"kick_eV": 9.194, "outcome": "Ti comes clear, but would fall back", "after_fs": 176, "steps_calculated": 78, "highest_rise_Å": 4.81, "kinetic_energy_along_the_normal_eV": 0.38, "binding_that_remains_eV": 0.56, "spare_eV": -0.28, "gained_by_changes_of_spin_state_eV": 0.21, "drift_of_the_total_energy_%_of_the_kick": 1.1}, {"kick_eV": 9.7, "outcome": "Ti leaves", "after_fs": 168, "steps_calculated": 80, "highest_rise_Å": 5.17, "kinetic_energy_along_the_normal_eV": 0.71, "binding_that_remains_eV": 0.51, "spare_eV": 0.15, "gained_by_changes_of_spin_state_eV": 0.02, "drift_of_the_total_energy_%_of_the_kick": 0.5}, {"kick_eV": 14.06, "outcome": "Ti leaves", "after_fs": 78, "steps_calculated": 50, "highest_rise_Å": 4.48, "kinetic_energy_along_the_normal_eV": 5.08, "binding_that_remains_eV": 0.47, "spare_eV": 4.6, "gained_by_changes_of_spin_state_eV": 0.48, "drift_of_the_total_energy_%_of_the_kick": 0.1}], "the_slowest_flight_that_left": {"about": "In r²SCAN, after the kick of 9.7 eV. The rise, the kinetic energy and the pull are along the normal, for the centre of mass of the kicked atoms with any ligands that hung on them, less any that have broken away. Their moment is that within the PAW spheres, which hold only part of it.", "columns": ["fs", "rise_Å", "kinetic_energy_eV", "the_cell's_potential_energy_eV", "pull_back_eV_per_Å", "moment_μB"], "rows": [[8.67, 0.53, 8.6, 1.08, 2.49, 1.21], [18.09, 1.07, 7.66, 1.94, 1.38, 1.49], [26.35, 1.51, 6.83, 2.73, 2.5, 1.69], [37.24, 2.05, 5.02, 4.37, 3.91, 1.85], [50.48, 2.58, 3.12, 6.12, 2.81, 2.02], [64.02, 3.01, 2.07, 7.12, 1.95, 2.19], [83.67, 3.51, 1.34, 7.43, 0.93, 2.3], [106.13, 4.0, 1.06, 8.33, 0.31, 2.43], [131.39, 4.51, 0.92, 7.93, 0.31, 2.42], [159.46, 5.02, 0.75, 8.52, 0.28, 2.42]], "hardest_pull_eV_per_Å": 3.91, "at_a_rise_of_Å": 2.05, "as_Ti_comes_clear": {"angle_from_the_normal_deg": 4, "kinetic_energy_of_its_sideways_motion_eV": 0.0, "kinetic_energy_of_the_slab_eV": 0.81, "largest_move_of_an_atom_of_the_slab_Å": 0.32}}, "least_energy_of_a_particle_that_could_give_the_kick": {"about": "By the kinematics of one elastic head-on collision, from the r²SCAN threshold. They hold only for one direct hit from behind the atom, as by an electron that has crossed a thin foil, and aren't thresholds for a plasma's ions.", "an_ion_eV": {"He": 33.4, "Ne": 11.4, "Ar": 9.6, "Kr": 10.3, "Xe": 12.2}, "an_electron_keV": 177.0}, "tests_of_the_method": {"The frozen removal energy in r²SCAN on a shifted 4×4 mesh": {"eV": 9.8, "difference_eV": -0.03, "difference_%": -0.3}}, "structure": {"about": "In Å, with atoms counted from 0.", "cell": [[8.449, 0.0, 0.0], [0.0, 8.449, 0.0], [0.0, 0.0, 22.9]], "symbols": ["Ti", "Ti", "Ti", "Ti", "Ti", "Ti", "Ti", "Ti", "N", "N", "N", "N", "N", "N", "N", "N", "Ti", "Ti", "Ti", "Ti", "Ti", "Ti", "Ti", "Ti", "N", "N", "N", "N", "N", "N", "N", "N", "Ti", "Ti", "Ti", "Ti", "N", "N", "N", "Ti", "Ti", "Ti", "Ti", "N", "N", "Ti", "Ti", "Ti", "Ti", "N", "N", "N", "Ti", "Ti", "Ti", "Ti", "N", "N", "N", "N", "N", "N", "Cl", "Cl", "Cl", "Cl", "Cl", "Cl"], "positions": [[2.112, 4.224, 2.0], [4.224, 6.336, 2.0], [2.112, 0.0, 2.0], [4.224, 2.112, 2.0], [6.336, 4.224, 2.0], [0.0, 6.336, 2.0], [6.336, 0.0, 2.0], [0.0, 2.112, 2.0], [4.224, 4.224, 2.0], [6.336, 6.336, 2.0], [4.224, 0.0, 2.0], [6.336, 2.112, 2.0], [0.0, 4.224, 2.0], [2.112, 6.336, 2.0], [0.0, 0.0, 2.0], [2.112, 2.112, 2.0], [4.224, 4.224, 4.112], [6.336, 6.336, 4.112], [4.224, 0.0, 4.112], [6.336, 2.112, 4.112], [0.0, 4.224, 4.112], [2.112, 6.336, 4.112], [0.0, 0.0, 4.112], [2.112, 2.112, 4.112], [6.336, 4.224, 4.112], [0.0, 6.336, 4.112], [6.336, 0.0, 4.112], [0.0, 2.112, 4.112], [2.112, 4.224, 4.112], [4.224, 6.336, 4.112], [2.112, 0.0, 4.112], [4.224, 2.112, 4.112], [6.408, 4.238, 6.154], [-0.006, 6.291, 6.302], [2.04, 4.237, 6.322], [4.233, 6.3, 6.488], [2.115, 6.333, 6.288], [4.241, 4.239, 6.323], [6.335, 6.326, 6.311], [0.067, 8.499, 8.275], [2.013, 6.33, 8.422], [4.091, 4.209, 8.468], [6.431, 6.574, 8.45], [4.234, 6.318, 8.534], [-0.003, 4.216, 6.206], [6.331, -0.003, 6.28], [0.0, 2.151, 6.14], [2.119, -0.016, 6.239], [4.227, 2.162, 6.247], [2.104, 2.116, 6.272], [4.223, -0.009, 6.274], [6.344, 2.134, 6.267], [4.152, -2.065, 10.51], [2.176, 2.119, 8.324], [4.166, 0.013, 8.409], [6.227, 1.955, 8.296], [2.087, 0.014, 8.323], [4.213, 2.108, 8.335], [0.009, 0.008, 6.234], [-0.008, -1.906, 8.301], [2.186, 4.182, 8.337], [-2.102, 8.497, 8.409], [6.772, 4.164, 8.895], [6.477, -1.916, 10.987], [4.173, -4.404, 10.955], [0.174, 1.801, 9.97], [1.811, -2.123, 10.893], [4.073, 0.28, 10.897]], "held_atoms": [0, 1, 2, 3, 4, 5, 6, 7, 8, 9, 10, 11, 12, 13, 14, 15, 16, 17, 18, 19, 20, 21, 22, 23, 24, 25, 26, 27, 28, 29, 30, 31], "kicked_atoms": [52], "direction_of_the_kick": [0, 0, 1], "moves_of_over_0.2_Å_by_the_end_of_the_trial_at_9.7_eV": {"Ti 40": [-0.03, 0.01, 0.22], "Ti 41": [0.0, 0.05, 0.32], "Ti 42": [-0.01, -0.01, 0.3], "Ti 52": [0.08, 0.08, 5.17], "Ti 54": [-0.04, -0.02, 0.24], "Cl 63": [0.19, 0.05, 0.15], "Cl 64": [0.0, -0.13, 0.17], "Cl 66": [-0.17, 0.04, 0.12], "Cl 67": [0.0, 0.2, 0.11]}}, "run_times": ["r²SCAN relaxation in VASP (68 atoms): 1,006 s on 32 vCPUs (Intel Xeon).", "single point in VASP (r²SCAN), 7 runs (67 to 68 atoms): 207 to 795 s each on 32 vCPUs (AMD EPYC, Intel Xeon).", "single points of a free atom or molecule in VASP, in several spin states (r²SCAN) (1 atoms): 1,972 s on 16 vCPUs (AMD EPYC).", "a leg of a r²SCAN trajectory in VASP, 14 runs (68 atoms): 2,022 to 7,190 s each on 32 vCPUs (AMD EPYC, Intel Xeon).", "single points in VASP (r²SCAN, r²SCAN+rVV10, PBEsol, RPBE), 2 runs (67 to 68 atoms): 349 to 373 s each on 32 vCPUs (AMD EPYC, Intel Xeon).", "single points of a free atom or molecule in VASP, in several spin states (r²SCAN, r²SCAN+rVV10, PBEsol, RPBE) (1 atoms): 1,097 s on 16 vCPUs (AMD EPYC).", "r²SCAN single point in VASP, with Bader's charges by critic2 (68 atoms): 271 s on 32 vCPUs (AMD EPYC)."]}